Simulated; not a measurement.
{"formula": "MnSb", "space_group": "P6_3/mmc", "property": "magnetocrystalline anisotropy and orbital moments", "method": {"name": "r²SCAN with spin–orbit coupling, in the projected form, by second variation, summed by tetrahedra", "program": "dft", "known_error": "On 20 ferromagnetic metals in our tests, given their measured structures and orders, it had the measured easy direction for 16 and the anisotropy constant within a factor of two for 10, but another order can reverse its sign. r²SCAN has no unique form for spins that can tilt. On 60 random magnets with small cells, in the DFT code but with smearing, older PAW data and coarser k-meshes, the spin–orbit part in its multicollinear form, which we trust less, differed from the projected form's by a median of 21%, and had the other sign for 6. In the projected form, second variation came within 10% of self-consistent runs for 56 of the 58 of those that had both."}, "notes": ["The anisotropy is for 0 K, and includes the dipolar energy. We haven't tested the orbital moments against measurements.", "The remaining notes are on the crystal's structure and ground state.", "r²SCAN can give a metal moments that are too large, or that the real one lacks, and can choose the wrong order.", "r²SCAN's large moments on Mn made several metals' volumes over 5% too large in our tests."], "values": {"anisotropy_constant_MJ_per_m3": -0.27, "anisotropy_energy_meV_per_magnetic_atom": -0.072, "easy_plane_at_right_angles_to": "c", "direction_is_clear_of_the_k_point_error": true, "field_that_turns_it_out_of_the_plane_T": 0.67, "spin_magnetisation_T": 1.01, "orbital_moments_μB": {"spins along c": {"Mn": 0.027, "Sb": 0.019}, "spins along a": {"Mn": 0.039, "Sb": 0.018}}}, "measured": ["The measured direction of the moments is in the basal plane, from magnetisation curves, on single-crystal inclusions in InSb (Dmitriev et al., 2024).", "A measured direction is that of the real order, which may not be the calculated one, and can change with temperature.", "Measured: saturation magnetisation 0.892 T (hexagonal)."], "structure": {"cell": {"a": 4.147, "c": 5.804}, "sites": [["Mn", "2a", 0, 0, 0], ["Sb", "2c", "1/3", "2/3", 0.25]], "relaxed_in": "r²SCAN", "starting_structure": "a measured one from the Crystallography Open Database"}, "ground_state": {"method": "r²SCAN", "program": "dft", "energy_above_hull_meV_per_atom": 0, "magnetic_order": "ferromagnetic"}, "notes_on_the_results": {"notes": ["Spin–orbit coupling is added to the collinear state by second variation. In r²SCAN the spin moments within atomic spheres are Mn 3.89, Sb −0.17 μB.", "The spins lie in the plane at right angles to c. Along c they cost 0.072 meV per magnetic atom more, so K = −0.267 MJ/m³, to within about 0.099 from the k-points and how they are summed.", "In meV per magnetic atom, the energy along a less that along c is made of −0.125 from spin–orbit coupling in second variation with smearing, −0.009 from removing the smearing and +0.062 from the dipolar fields between the atoms (without a sample's shape). Half the change in each element's spin–orbit energy is Mn −0.115, Sb +0.003. That splits what two elements cause together equally between them, and would add up to the first part if second order were exact.", "Orbital moments are means over a site's atoms, projected on orthogonalised (Löwdin) atomic orbitals, in second variation, and positive where parallel to the atom's spin.", "As a magnet it has no easy axis, and so no magnetic hardness.", "The dipolar part is summed over the spin density of the run without spin–orbit coupling. It leaves out each atom's field on itself, taking an atom to be all the points that lie nearest to it. With touching spheres as the atoms, it would be +0.059 meV per magnetic atom, in place of +0.062.", "In its projected form, r²SCAN sees the spin density only along the direction that is being tested, so a tilt of the spins away from that direction has no exchange field.", "The finest k-mesh has 15,309 points. The directions' energies are summed on it by tetrahedra, which have no smearing but converge more slowly with the k-mesh. The density, the spin and orbital moments and the elements' shares have a Gaussian smearing of 0.1 eV. The PAW data and the cutoff, of 528 eV, are the defaults of the DFT code."]}, "run_times": {"this_property": ["r²SCAN single point (4 atoms, 567 k-points, spin-polarised): 6 s on 4 vCPUs (Intel Xeon).", "NumPy and SciPy, dipolar sum over the spin density: 1 s on 4 vCPUs (Intel Xeon).", "r²SCAN single point with force-theorem magnetic anisotropy, continued from the converged state, 2 runs (4 atoms, 567 k-points, spin-polarised): 51 s (4,536-point k-mesh for the non-self-consistent bands) and 85 s (15,309-point k-mesh for the non-self-consistent bands) on 4 vCPUs (Intel Xeon).", "Together these used 9.5 vCPU-minutes."]}}